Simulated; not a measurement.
{"formula": "ScZrZn17", "space_group": "R3m", "property": "optical response and colour of a metal", "method": {"name": "r²SCAN", "program": "dft", "known_error": "In our tests on 21 metals, its reflectance near 633 nm missed the measured one by 4 percentage points in the median, but by 19 to 28 in copper, TiN and AuAl₂, and in an earlier test by 38 in VN."}, "notes": ["The spectrum is that of independent particles, without local fields or spin–orbit coupling. The free electrons' damping isn't calculated, but taken as 0.1 eV. The transitions between bands are smeared by 0.1 eV, and their lifetimes, which would smooth peaks and dips, are left out.", "A reflectance is a flat surface's at normal incidence, and the colour is that of its mirror reflection in daylight. They and ε are means over polarisations. The film is free-standing and has that mean ε, and the sunlight is AM1.5G. The sphere is far smaller than the wavelength, and a value for a range is a mean over photon energy.", "The lowest plasmon is taken as the first energy at which ε₁ rises through zero with an ε₂ under 2, or under 5 if that zero is sharp. The strongest peak of energy loss can lie far higher. Over 8 eV ε₁ often grazes zero, so the plasmon can be many eV wide, and another zero could have counted. Its energy hasn't been tested against measurement."], "structure": {"cell": {"a": 8.715, "c": 12.811}, "sites": [["Sc", "3a", 0, 0, -0.0009], ["Zr", "3a", 0, 0, 0.3336], ["Zn", "3a", 0, 0, 0.5644], ["Zn", "3a", 0, 0, 0.7657], ["Zn", "9b", 0.1625, 0.8375, 0.1508], ["Zn", "9b", 0.1674, 0.8326, 0.4991], ["Zn", "9b", 0.1735, 0.8265, 0.8471], ["Zn", "18c", 0.0005, 0.3021, 0.6659]], "relaxed_in": "r²SCAN", "starting_structure": "a calculated one from the Alexandria database"}, "values": {"unscreened_plasma_energy_of_free_electrons_eV": 3.93, "least_unscreened_plasma_energy_over_polarisations_eV": 3.85, "polarisation_of_plasmon_and_onset": "none, as they are those of the mean ε", "lowest_plasmon_eV": 13.02, "interband_onset_eV": null, "reflectance_percent": {"450 nm": 58, "550 nm": 56, "633 nm": 57, "650 nm": 57}, "permittivity_at_633_nm": {"ε1": 4.1, "ε2": 29}, "interband_ε2": {"0.5 eV": 68, "0.75 eV": 62, "1 eV": 40, "1.25 eV": 29, "1.5 eV": 27, "2 eV": 29, "3 eV": 29, "5 eV": 5.8}, "colour_CIELAB": {"L*": 80, "a*": 1, "b*": -2, "C*": 2}, "sunlight_absorbed_by_an_opaque_piece_percent": 39, "daylight_through_a_10_nm_film_percent": 16, "width_of_hyperbolic_range_eV": 0.0, "absorption_of_a_small_sphere_in_water_um2_per_um3": {"400 to 700 nm": 8.9, "700 to 1350 nm": 4.4}, "mean_interband_ε2_from_800_to_2500_nm": 43}, "ground_state": {"method": "r²SCAN", "program": "dft", "energy_above_hull_meV_per_atom": 0, "magnetic_order": "none"}, "notes_on_the_results": {"notes": ["The free electrons' plasma energy is 3.93 eV (3.9 across c and 4.1 along c). The mean ε₁ first rises through zero at 1.31 eV, but with an ε₂ of 28 that is too damped to count as a plasmon. The lowest zero that is sharp, or has little loss, is the plasmon at 13.02 eV.", "The mean ε₂ of the transitions between bands is already over 1 at 0.3 eV, the lowest energy that is looked at, so no onset is given. A clear window, in which it stays under 1 just above the plasmon, is looked for only where the plasmon lies under 5 eV.", "At 633 nm, depending on the polarisation, it reflects 58% across c and 56% along c, a contrast of 2 points.", "The absorption of a small sphere of it in water has no strong, clear peak between 0.5 and 5 eV, but rises to 45 μm² per μm³ by 5 eV. The sphere's plasmon needs ε₁ near −3.5 and a small ε₂.", "From 1.29 eV to 1.34 eV, ε₁ is negative for one polarisation and positive for another. But to count as hyperbolic it has to be larger in size than ε₂ in both, and no such range is 0.05 eV wide. Within that stretch it comes nearest at 1.32 eV, where ε is 1.1 + 29i across c and −1.2 + 26i along c."]}, "run_times": {"this_property": ["r²SCAN single point with independent-particle optics (19 atoms, 200 k-points, 211 bands, k·p interpolation between the k-points): 2.4 min on 4 vCPUs (AMD EPYC)."]}}